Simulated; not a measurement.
{"formula": "KYb(CO3)2", "space_group": "C2/c", "property": "refractive index and optical absorption", "method": {"name": "r²SCAN by independent particles, moved to HSE06's gap, without excitons, local fields, phonons or spin–orbit coupling", "program": "dft", "known_error": "We have no test on compounds of ytterbium, and in our tests on 54 other crystals with direct gaps over 1.2 eV, it missed the refractive index measured below the gap by 3% on average."}, "notes": ["Spin–orbit coupling, which is left out, splits a partly filled f shell, and may change the gap and this spectrum markedly.", "The onsets share the error of HSE06's gap. We have no test on such magnets, and in our tests on 44 magnetic insulators of 3d metals HSE06 missed the measured gap by 0.7 eV on average.", "Coordinates of k are in the reciprocal axes of the conventional cell.", "The remaining notes are on the crystal's structure and ground state.", "r²SCAN binds trivalent Yb too weakly, by about 0.6 eV for each Yb atom beyond its usual error, and divalent YbCl₂ by 0.4, in our tests against measurement. It also puts Yb's filled 4f levels too high, which narrows the gap of a compound of divalent Yb or closes it.", "Beside the open 4f shell of trivalent Ce, Eu or Yb, the gap in r²SCAN usually opens at the 4f levels, and was 4 to 8 times too narrow in our tests on five oxides.", "r²SCAN can choose the wrong magnetic order, or give one to a crystal that really has none."], "caution": "Some of these results are doubtful; see the notes after them.", "structure": {"cell": {"a": 8.372, "b": 9.444, "c": 6.835, "beta": 110.31}, "sites": [["K", "4e", 0, 0.1235, 0.25], ["Yb", "4e", 0, 0.5926, 0.25], ["C", "8f", 0.232, 0.3763, 0.2538], ["O", "8f", 0.0836, 0.3836, 0.104], ["O", "8f", 0.1727, 0.2302, 0.727], ["O", "8f", 0.2309, 0.0196, 0.6184]], "relaxed_in": "r²SCAN", "starting_structure": "a calculated one from the Materials Project"}, "values": {"refractive_index_at_long_wavelengths": 1.62, "electronic_permittivity": 2.63, "refractive_index_at_589_nm": 1.64, "refractive_index_at_589_nm_by_polarisation": {"at 18° from c": 1.55, "at 38° from a": 1.67, "along b": 1.7}, "birefringence_at_long_wavelengths": 0.134, "birefringence_at_589_nm": 0.148, "abbe_number": 39, "onset_of_direct_absorption_at_1_per_μm_eV": 4.09, "onset_above_band_gap_eV": 0.01, "onset_of_direct_absorption_at_10_per_μm_eV": 4.17, "direct_absorption_at_589_nm_per_μm": 0, "efficiency_of_an_ideal_solar_cell_0.5_μm_thick_by_direct_absorption_percent": 0.0}, "ground_state": {"method": "r²SCAN", "program": "dft", "energy_above_hull_meV_per_atom": 0, "magnetic_order": "ferromagnetic", "kind_of_order_is_decided_in_this_method": false}, "notes_on_the_results": {"notes": ["The shift to HSE06's gap, of 3.44 eV, is probably set by d or f levels. It would then be false for the other transitions, and this spectrum far from the real one.", "Every transition is moved up by 3.44 eV, which makes the least direct gap 4.09 eV, as in HSE06. That is also its band gap, to within 0.02 eV.", "The transition across r²SCAN's least direct gap, at a point near k = (0.32, 0, −0.37), is weak: its Kane energy 2|p|²/m is 0.01 eV, as a mean over polarisations. That is summed over the 2 transitions within about 0.03 eV of the lowest. No transition at that point up to 3.0 eV higher has a mean Kane energy of 1 eV. But absorption is strong just above that gap, so the transition across the least direct gap doesn't describe the edge.", "The polarisations' onsets lie close together: their spread, from where one reaches 1 per μm to where all do, is 0.03 eV.", "Up to 11 eV, the mean ε₂, smoothed, has peaks of 1.3 at 4.3 eV, 0.77 at 4.9 eV and 0.25 at 6.2 eV.", "The shift exceeds the gap that it corrects, so the strength of the absorption near the edge is uncertain. Where that absorption is strong, the index is uncertain too, even at long wavelengths. In a magnet one shift for all transitions is crude, and those within an ion's own shell, which colour many such crystals, are missing. Local fields, which are strong in a molecule or a molecular ion, would lower the index most along its bonds, and can halve the birefringence, though they hardly changed a carbonate's. r²SCAN misplaces the f levels of Yb, so the transitions from or to them are unreliable.", "The remaining notes are on the crystal's structure and ground state.", "The magnetic order is undecided, since the lowest states are too close to rank with confidence."]}, "run_times": {"this_property": ["HSE06 single point with band energies (20 atoms, 45 k-points, bands at 8 k-points, spin-polarised): 9.9 min on 16 vCPUs (AMD EPYC).", "r²SCAN single point with independent-particle optics, 2 runs (20 atoms, 200 k-points, spin-polarised): 75 s (1 k-point for the optics, 36 empty bands) and 12 min (67 empty bands) on 16 vCPUs (AMD EPYC).", "Together these used 6.2 vCPU-hours."]}}